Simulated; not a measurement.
{"formula": "Rb2Mn(SeO4)2·6H2O", "space_group": "P2_1/c", "property": "orbital make-up of the electronic states", "method": {"name": "r²SCAN+U (U = 1.7 eV on Mn), with Löwdin's projections of the states", "program": "our DFT code", "known_error": "In our tests on eleven compounds of Cr to Ni, VASP's U, which acts on other orbitals than our DFT code's, gave the d states 1 to 9 points more of the valence edge, in one made the lowest empty state another band's, and moved the d states' centre up by up to 0.4 eV and the anion's p down by up to 0.6 in the five where those were compared, while another choice of orbitals often changes a share by 10 to 60% of itself."}, "notes": ["Our DFT code projects the states on free atoms' orbitals, made orthogonal by Löwdin's method, and our own script averages over energy, so counts and shares are approximate.", "A shell's centre is the mean energy of the middle 80% of its filled states, over all its element's atoms, and its marks are the means around their 10% and 90% points. Its count includes its share of the bonds, so a formally empty shell has one too.", "What a shell has below the lowest energy that is counted, as in the 2s bands of N, O and F, is left out, so its count can be short.", "Energies are from the valence-band top, and states are counted down to −12 eV, or −17 for Rb 4p. A shell may have gaps between its marks, so its centre is a mean and needn't be a level. Weight in a distant band can pull a mark far out, and the centre too.", "The U lowers the filled states of the shell that it acts on and raises the empty ones, so these figures depend on its size.", "The shares of the highest filled and the lowest empty state are means over any states that are degenerate with them. Those within 0.3 eV can differ, since a flatter band nearby can outweigh that state.", "These states are calculated without spin–orbit coupling, which would split Rb 4p and Se 4p.", "The remaining notes are on the crystal's structure and ground state.", "In our tests on oxides of divalent Mn or Ni, the gap in r²SCAN with a U was mostly too narrow, by up to 1.8 eV.", "r²SCAN+U can choose the wrong magnetic order, or give one to a crystal that really has none."], "caution": "Some of these results are doubtful; see the notes after them.", "structure": {"cell": {"a": 6.392, "b": 12.702, "c": 9.399, "beta": 104.88}, "sites": [["Rb", "4e", 0.3427, 0.156, 0.6361], ["Mn", "2a", 0, 0, 0], ["H", "4e", 0.0082, 0.6884, 0.6518], ["H", "4e", 0.0749, 0.5996, 0.7718], ["H", "4e", 0.0994, 0.1265, 0.2492], ["H", "4e", 0.3203, 0.0908, 0.2167], ["H", "4e", 0.3347, 0.643, 0.5244], ["H", "4e", 0.345, 0.5615, 0.4014], ["Se", "4e", 0.2713, 0.6357, 0.093], ["O", "4e", 0.0217, 0.1151, 0.826], ["O", "4e", 0.0397, 0.678, 0.12], ["O", "4e", 0.1706, 0.1126, 0.1704], ["O", "4e", 0.2293, 0.5661, 0.9411], ["O", "4e", 0.3017, 0.5695, 0.4938], ["O", "4e", 0.3997, 0.5605, 0.2315], ["O", "4e", 0.4294, 0.7368, 0.0847]], "relaxed_in": "r²SCAN+U (U = 1.7 eV on Mn)", "starting_structure": "a measured one from the Crystallography Open Database"}, "values": {"filled_shells": {"Rb 4p": {"electrons_per_atom": 6.0, "centre_eV": -9.73, "lower_mark_eV": -9.8, "upper_mark_eV": -9.6}, "Mn 3d": {"electrons_per_atom": 5.2, "centre_eV": -1.92, "lower_mark_eV": -4.8, "upper_mark_eV": -0.1}, "H 1s": {"electrons_per_atom": 0.4, "centre_eV": -8.16, "lower_mark_eV": -9.2, "upper_mark_eV": -5.4}, "Se 4p": {"electrons_per_atom": 1.4, "centre_eV": -6.45, "lower_mark_eV": -7.6, "upper_mark_eV": -5.1}, "O 2p": {"electrons_per_atom": 5.0, "centre_eV": -4.14, "lower_mark_eV": -8.2, "upper_mark_eV": -2.0}}, "shares_within_0.3_eV_of_the_valence_band_top_percent": {"Mn 3d": 62, "O 2p": 32, "H 1s": 1, "the rest": 5}, "shares_within_0.3_eV_of_the_conduction_band_bottom_percent": {"O 2p": 23, "H 1s": 7, "the rest": 70}, "shares_of_the_highest_filled_state_percent": {"Mn 3d": 61, "O 2p": 34, "the rest": 4}, "shares_of_the_lowest_empty_state_percent": {"O 2p": 19, "H 1s": 7, "the rest": 74}, "other_spins_edge_below_the_valence_band_top_eV": 1.86, "other_spins_edge_above_the_conduction_band_bottom_eV": 0.06, "top_and_bottom_have_opposite_spins": false}, "ground_state": {"method": "r²SCAN+U", "program": "our DFT code", "energy_above_hull_meV_per_atom": 0, "magnetic_order": "ferromagnetic", "kind_of_order_is_decided_in_this_method": false}, "notes_on_the_results": {"notes": ["The highest energy at which Rb 4p holds most of the states is −9.62 eV, and the next band begins 0.80 eV above that.", "The rest of the states lies in shells that aren't named, such as most elements' outer s, or in no orbital, as between the atoms. At the conduction-band bottom it is so large that the named shells are a poor description. Most metals' empty p shells aren't projected on, so their neighbours' counts and shares take in part of that weight.", "The remaining notes are on the crystal's structure and ground state.", "The magnetic order is undecided, since the lowest states are too close to rank with confidence."]}, "run_times": {"this_property": ["Our DFT code, r²SCAN+U single point with density of states (62 atoms, 36 k-points, 270-point k-mesh for the density of states, spin-polarised): 5.0 min on 16 vCPUs (AMD EPYC)."]}}